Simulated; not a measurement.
{"formula": "Ti3WGa2", "space_group": "P4/mmm", "property": "Bader charges", "method": {"name": "r²SCAN, with Bader's analysis of the density", "program": "our DFT code", "known_error": "In our tests on over 100 crystals, our DFT code's and VASP's mean charges of an element differed by 0.01 e in the median, and by about 0.3 e at most, in perchlorates, where our DFT code's match a calculation with all the electrons."}, "notes": ["Sites are numbered by element in the order of the structure's list, and are given only where an element's atoms differ by 0.05 e or more.", "A Bader charge is not an oxidation state: in a salt it's usually smaller, and in an alloy it also counts how the atoms share the space.", "Our own script averages the atoms' charges, and gives any maximum of the density on a bond between two like atoms of a non-metal or metalloid to those atoms.", "Electrons between the atoms, as in an electride, count as an atom's unless the density has a maximum there.", "The values leave out spin–orbit coupling.", "The remaining notes are on the crystal's structure and ground state.", "r²SCAN can give a metal moments that are too large, or that the real one lacks, and can choose the wrong order."], "caution": "The crystal's structure or ground state is in some doubt; see the notes after the results.", "structure": {"cell": {"a": 3.242, "c": 9.009}, "sites": [["Ti", "1a", 0, 0, 0], ["Ti", "2g", 0, 0, 0.3365], ["W", "1d", 0.5, 0.5, 0.5], ["Ga", "2h", 0.5, 0.5, 0.1746]], "relaxed_in": "r²SCAN", "starting_structure": "a calculated one from the Alexandria database"}, "values": {"mean_charges_e": {"Ti": 1.13, "W": -1.27, "Ga": -1.06}, "charges_of_unlike_sites_e": {"Ti1": 1.01, "Ti2": 1.19}, "mean_basin_volumes_Å3": {"Ti": 11.1, "W": 22.0, "Ga": 19.7}}, "ground_state": {"method": "r²SCAN", "program": "our DFT code", "energy_above_hull_meV_per_atom": 42, "magnetic_order": "ferromagnetic", "kind_of_order_is_decided_in_this_method": false}, "notes_on_the_results": {"notes": ["The remaining notes are on the crystal's structure and ground state.", "The magnetic order is undecided, since the lowest states are too close to rank with confidence."]}, "run_times": {"this_property": ["Our DFT code, r²SCAN single point with Bader charges (6 atoms, 1,024 k-points, spin-polarised): 56 s on 4 vCPUs (AMD EPYC)."]}}